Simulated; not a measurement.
{"formula": "SrNi2Fe(PO4)3", "space_group": "Imma", "property": "lattice thermal conductivity", "of": {"temperature_K": 300}, "method": {"name": "the phonons' Boltzmann equation with three-phonon, four-phonon and isotope scattering but none by spins, and wave-like tunnelling between branches, on forces from r²SCAN+U", "program": "The DFT code, phono3py 4.13 and FourPhonon 1.3, with our own scripts for the force constants", "known_error": "Our test against measurement left out runs that failed such a check."}, "notes": ["The crystal is taken as perfectly ordered, and any mixing of its elements on one kind of site, as in a solid solution, would usually lower the conductivity, and greatly if their masses differ widely.", "The forces are those of the antiferromagnetic state that was calculated, at 0 K. Heat that the spins carry is left out, and so is their scattering of phonons. That scattering would lower the lattice's part, above all where the spins are disordered. In our test at 300 K, MnF₂, MnO and MnTe, and NiO and Fe₂O₃ with a U, came out at 0.7 to 1.4 times their measured conductivities, but Cr₂O₃ at 3.4 times.", "An element's sites are numbered in the order in which the structure lists them.", "Wavevectors q are in the reciprocal axes of the conventional cell.", "The remaining notes are on the crystal's structure and ground state.", "In our tests on oxides, the gap in r²SCAN with a U missed measured ones by 0.5 eV on average, and was about as often too wide as too narrow.", "r²SCAN+U can choose the wrong magnetic order, or give one to a crystal that really has none."], "caution": "Some of these results are doubtful; see the notes after them.", "values": {"conductivity_W_per_m_K": null}, "structure": {"cell": {"a": 10.401, "b": 13.163, "c": 6.519}, "sites": [["Sr", "4e", 0, 0.25, 0.4086], ["Ni", "8g", 0.25, 0.6335, 0.25], ["Fe", "4a", 0, 0, 0], ["P", "4e", 0, 0.25, 0.9135], ["P", "8g", 0.25, 0.0714, 0.25], ["O", "8h", 0, 0.1558, 0.0505], ["O", "8i", 0.118, 0.25, 0.7682], ["O", "16j", 0.1383, 0.0066, 0.7935], ["O", "16j", 0.2112, 0.1356, 0.4339]], "relaxed_in": "r²SCAN+U (U = 2.4 eV on Ni and 2.5 eV on Fe)", "starting_structure": "a calculated one from the Materials Project"}, "ground_state": {"method": "r²SCAN+U", "program": "dft", "energy_above_hull_meV_per_atom": 0, "magnetic_order": "antiferromagnetic"}, "notes_on_the_results": {"notes": ["The conductivity isn't settled, since the mesh of phonons is too coarse for it.", "The solution itself came to 5.01 W/(m K), as a mean over directions. That and the figures below may be far off, and count as no values. The force constants were fitted to the forces in 20 randomly displaced supercells, with Born charges found by perturbation theory with PBEsol+U, on the crystal as relaxed in that, with a U of 3.5 eV on Fe and 6.2 eV on Ni.", "By direction, the solution came to 4.26 W/(m K) along a, 4.78 along b and 5.99 along c.", "The heat capacity is 2.36 MJ/(m³ K). In displacements as large as classical thermal motion's, the cubic forces are 13% of the harmonic ones. The strongest bonds set that figure, which says little of a loosely held atom. Over all the modes, most of which carry little heat, the phonons' widths are on average 1.4% of their frequencies. Four-phonon collisions make 6% of the scattering of those that carry the heat.", "Half of the heat is carried by phonons below 60 cm⁻¹, and nine tenths below 179, in a spectrum that reaches 1175 and whose widest gap runs from 665 to 865. Half is carried by free paths of over 52 nm, in modes that hold 0.45% of the heat capacity. Half is carried by phonons that are faster than 3.4 km/s, and half by those that live longer than 11 ps. These medians follow whichever modes still carry the heat, so more scattering can raise them.", "By frequency, in steps of 50 cm⁻¹ from zero, the shares of the heat are 36, 37, 13, 6, 3 and 1%, with 4% above 300. By branch, counted from the lowest at each wavevector, the first 6 carry 34, 22, 15, 2, 1 and 1%, and the other 108 together 25%.", "These are the 8 modes with the largest shares of the heat on this mesh of 126 wavevectors, each with its number of equivalent wavevectors, its frequency, speed and lifetime, and their joint share: branch 1 at q = (0, 0, 1/7), ×2, 27 cm⁻¹, 3.6 km/s, 130 ps, 7.2%; branch 1 at q = (0, 1/3, 0), ×2, 29 cm⁻¹, 3.4 km/s, 100 ps, 6.6%; branch 2 at q = (0, 0, 1/7), ×2, 29 cm⁻¹, 3.9 km/s, 64 ps, 4.3%; branch 1 at q = (1/3, 1/3, 0), ×4, 50 cm⁻¹, 3.3 km/s, 32 ps, 4.0%; branch 3 at q = (0, 1/3, 0), ×2, 60 cm⁻¹, 6.6 km/s, 16 ps, 3.9%; branch 2 at q = (1/3, 0, 0), ×2, 42 cm⁻¹, 3.6 km/s, 40 ps, 3.9%; branch 3 at q = (0, 1/3, 1/7), ×4, 74 cm⁻¹, 5.9 km/s, 11 ps, 3.4%; branch 1 at q = (1/3, 1/3, 1/7), ×8, 60 cm⁻¹, 3.4 km/s, 14 ps, 3.0%. The modes nearest Γ also stand for the longer waves that the mesh misses, so their shares, and those of the lowest frequencies, depend on the mesh.", "It would be 6% higher without four-phonon scattering, 1% higher with one isotope of each element, and 1% higher by relaxation times. Tunnelling between modes gives 8% of it, or 0.40 W/(m K), which is left out of the shares of the heat above. Our own correction for the longest sound waves, which phono3py's mesh samples poorly, gives 19% of the conductivity. In grains of 100 nm, whose walls scatter every phonon, it is 3.20 W/(m K), or 64% as much. That includes 0.40 W/(m K) of tunnelling, which was calculated again with the walls' scattering added to the modes' widths. Of the heat in those grains, tunnelling aside, half is carried below 79 cm⁻¹ and nine tenths below 227, and the lowest three branches carry 55%. With tunnelling, the conductivity within such a grain is 2.84 W/(m K) along a, 2.82 along b and 3.95 along c. Tunnelling isn't calculated again for the mean values without four-phonon scattering and with one isotope of each element, but is held at 0.40 W/(m K).", "By the fitted force constants, the lowest optical mode at Γ is 88 cm⁻¹, moving the atoms mostly along b, with 87% of its kinetic energy on Sr; and the lowest mode of the waves that double the cell, at q = (1/2, 1/2, 0), is 69 cm⁻¹, moving the atoms mostly along c, with 30% of its kinetic energy on O (11% on O4), 28% on Sr, 23% on Ni and 14% on P (10% on P2). A mode can be low because its atoms are heavy, so these shares needn't show which atom is held most loosely.", "A separate calculation of its harmonic spectrum, by frozen waves, found no imaginary mode at its own wavevectors."]}, "run_times": {"this_property": ["Drawing of randomly displaced supercells: 9 s on 4 vCPUs (AMD EPYC).", "r²SCAN+U single point, 24 runs (spin-polarised): from 46 s (228 atoms, 1 k-point) to 6.9 min (380 atoms, 2 k-points) on 16 vCPUs, summing to 62 min.", "PBEsol+U single point, 2 runs (76 atoms, spin-polarised): 38 s (12 k-points) and 71 s (54 k-points) on 16 vCPUs (AMD EPYC).", "PBEsol+U relaxation (76 atoms, 12 k-points, spin-polarised, 5 steps): 28 s on 16 vCPUs (AMD EPYC).", "PBEsol+U single point with band energies, 2 runs (76 atoms, 54 k-points, spin-polarised): 62 s (bands at 14 k-points) and 1.7 min (bands at 40 k-points) on 16 vCPUs (AMD EPYC).", "PBEsol+U DFPT permittivity and Born charges with their ground state (76 atoms, 16 k-points, 16-point k-mesh for the field's response in a reduced basis, spin-polarised): 19 min on 32 vCPUs (AMD EPYC).", "phono3py and FourPhonon, phonon Boltzmann transport with three-phonon scattering and randomly sampled four-phonon processes, after a fit of force constants to given forces (38 atoms, 126 three-phonon q-points): 8.1 min on 16 vCPUs (AMD EPYC).", "Together these used 30 vCPU-hours."]}}